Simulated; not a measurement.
{"formula": "RbLaCdS3", "space_group": "Cmcm", "property": "Bader charges", "method": {"name": "r²SCAN+rVV10, with Bader's analysis of the density", "program": "our DFT code", "known_error": "In our tests on over 100 crystals, our DFT code's and VASP's mean charges of an element differed by 0.01 e in the median, and by about 0.3 e at most, in perchlorates, where our DFT code's match a calculation with all the electrons."}, "notes": ["A Bader charge is not an oxidation state: in a salt it's usually smaller, and in an alloy it also counts how the atoms share the space.", "Our own script averages the atoms' charges, and gives any maximum of the density on a bond between two like atoms of a non-metal or metalloid to those atoms.", "The remaining notes are on the crystal's structure and ground state.", "The gap in r²SCAN+rVV10 is typically 20 to 30% too narrow, by our tests."], "values": {"mean_charges_e": {"Rb": 0.84, "La": 1.91, "Cd": 0.76, "S": -1.17}, "mean_basin_volumes_Å3": {"Rb": 28.8, "La": 21.1, "Cd": 19.3, "S": 34.7}}, "structure": {"cell": {"a": 4.291, "b": 14.435, "c": 11.191}, "sites": [["Rb", "4c", 0, 0.2577, 0.25], ["La", "4a", 0, 0, 0], ["Cd", "4c", 0, 0.5389, 0.25], ["S", "4c", 0, 0.9366, 0.25], ["S", "8f", 0, 0.3731, 0.5592]], "relaxed_in": "r²SCAN+rVV10", "starting_structure": "a calculated one from the Alexandria database"}, "ground_state": {"method": "r²SCAN+rVV10", "program": "our DFT code", "energy_above_hull_meV_per_atom": 32, "magnetic_order": "none"}, "run_times": {"this_property": ["Our DFT code, r²SCAN+rVV10 single point with Bader charges (12 atoms, 108 k-points): 55 s on 4 vCPUs (Intel Xeon)."]}}